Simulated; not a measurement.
{"formula": "MgTiO3", "space_group": "R-3", "property": "the band gap as a Kohn–Sham gap plus an explicit derivative discontinuity", "method": {"name": "the GLLB-SC potential, starting from the crystal as relaxed in r²SCAN", "program": "GPAW 26.7.0", "run_in": "GLLB-SC", "in_general": "Kuisma and colleagues' potential (2010) models exact exchange, and jumps when an electron is added. It runs self-consistently on the ground state's structure, in any antiferromagnetic order, without spin–orbit coupling. Against measured gaps (Tran and Blaha's list, 2017), at measured cells, ours err by 0.35 eV without bias for 29 common s–p semiconductors. They average 0.8 eV too high for 19 wide-gap insulators, and 0.9 too low for four copper(I) compounds. GPAW gives the levels and the discontinuity, and our own scripts find the band edges. Any check in JDFTx uses pseudopotentials from an atomic solver of our own, since it can't read GPAW's files."}, "values": {"band_gap_in_GLLB-SC_in_eV": 6.02, "excess_of_the_least_direct_gap_over_the_band_gap_in_GLLB-SC_in_eV": 0.02}, "structure": {"cell": {"a": 5.054, "c": 13.879}, "sites": [["Mg", "6c", 0, 0, 0.1454], ["Ti", "6c", 0, 0, 0.356], ["O", "18f", 0.0177, 0.3717, 0.92]], "relaxed_in": "r²SCAN", "starting_structure": "a measured one from the Crystallography Open Database"}, "notes_on_the_results": {"notes": ["Band gap in GLLB-SC, by GPAW, on the structure that r²SCAN gave: 6.02 eV, indirect, from Γ to a point near k = (0.22, 0.32, 0.47). The least direct gap is 6.04 eV, at a point near k = (0.01, 0.44, 0.36). Here k is in the reciprocal axes of the conventional cell.", "The Kohn–Sham levels lie 4.74 eV apart, and the derivative discontinuity raises the empty ones by 1.28 eV.", "Band gap in r²SCAN itself, by our DFT code in the ground state: 4.06 eV, indirect, from a point near k = (0.43, −0.41, 0.33) to a point near k = (0.17, 0.33, 0.46)."]}, "run_times": {"this_calculation": ["GPAW, GLLB-SC ground state and band-edge search (10 atoms, 98 k-points): 90 s on 16 vCPUs (AMD EPYC)."]}}